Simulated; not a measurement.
{"property": "capture of carriers at a defect's level", "host": "monoclinic HfO₂", "formula": "HfO2", "space_group": "P2_1/c", "defect": "C on a site of O next to a vacancy of O", "symbol": "C_O–v_O", "level": "(+3/+2)", "lies_on": "site 1 of O's 2 kinds (4 Hf at a mean 2.20 Å in the crystal) and site 2 of O's 2 kinds (3 Hf at a mean 2.08 Å in the crystal)", "method": "Every value is calculated by DFT, and not measured, in our plane-wave PAW DFT code. Each is under its method's name: the screened hybrid HSE06; DD-r²SCAN, which is r²SCAN with a share of 1/ε∞ = 0.22 of unscreened exact exchange; the middle-range hybrid HISS; or plain r²SCAN, whose gap is too narrow. The cell has 144 sites, on r²SCAN's lattice, with one mean-value k-point and smooth cutoffs centred on 510 eV (HSE06 and HISS) and 540 eV (DD-r²SCAN and r²SCAN). Each charge's start came from a search of many sites, shapes and spins in r²SCAN and HSE06, on an earlier build. HSE06 relaxed those starts. To find two states that a downhill path joins, one charge's structure is then given the other charge and relaxed. Each method relaxed both states at those spins, and followed each along the line through the minima, with closed shells kept unpolarised. Lower electronic states were searched for at both minima's structures, and not at the other points. The points take a looser SCF tolerance than the default, which moved a test's energy by under 0.2 meV. Where the carrier leaves its orbital on the defect, the difference of the two curves is extended as a straight line. Levels have Kumagai and Oba's correction (Phys. Rev. B 89, 195205), and count from that method's own band edges. The ions beyond the cell are added, as a second vibration that a point charge displaces, to the relaxation energies, Huang–Rhys factors, light, barriers and cross-sections. Cross-sections follow Alkauskas, Yan and Van de Walle (Phys. Rev. B 90, 075202), on each method's anharmonic curves. All take HSE06's electron–phonon coupling with the bands within 26 meV of the edge, uncorrected for the cell's charge, and a point charge's Sommerfeld factor at HSE06's harmonic mean mass. That analysis is by our own code. There is no spin–orbit coupling, dispersion term, vibrational entropy or narrowing of the gap by vibrations.", "lab_check": {"result": "This kind missed most of the marks that were set before it was compared with measurements. Only its levels passed. The figures are HSE06's, mostly for Si, Ge and GaN, and no gate oxide or silicon nitride was checked.", "levels": "Passed in HSE06 and DD-r²SCAN, and missed in the other two. 55 of 57 were found, and missed by 0.13 eV on average (10% of the gap), and by up to 0.67. DD-r²SCAN's missed by 0.13, HISS's by 0.18 and r²SCAN's by 0.28. Differences within a host missed by 0.14 eV, which is 90% of their mean size, though those over 0.2 eV had the right sign in 93% of pairs. The only three in oxides (Ga₂O₃ and ZnO) were all about 0.4 eV too shallow (34 to 71% of their depth). HSE06's gaps of GaN and AlN are 8% too narrow, and the other hybrids' 5 to 16% too wide. Oxides' gaps may be further off.", "relaxation_energies": "Missed. 20 were too large by 0.17 eV on average (53% of the measured mean), as an offset and not a factor, and the other hybrids' were larger still. In GaN about 0.07 eV of that comes from how the measured ones are defined. Changes within a host were good to 28%, and those over 0.1 eV had the right sign in 96% of pairs. Ten phonon energies were 37% too low, largely as they leave out the ions beyond the cell.", "light": "Missed. All 16 energies were too low, by 0.45 eV on average (17%; DD-r²SCAN's missed by 12% and HISS's by 11%) and by up to 1.3 in ZnO, though changes over 0.2 eV within a host all had the right sign. Ten widths in GaN were within 11% on average, but their order was unreliable.", "cross_sections": "Missed badly. 30 of 44 got a value. The 16 that release under three times their relaxation energy were off by a median factor of 10, and by up to 10⁵. The other 14 were off by a median factor of about 6,000, and by up to 10¹⁰ or more, nearly all too low, as were all 7 at attractive centres.", "barriers": "Missed. The cross-sections' own had a value for only 11, which missed by 0.02 eV on average, or as much as their size. Of the 16 classical barriers on the curves, 8 were under 0.1 eV, and the rest were 0.12 to 2.3 eV. So a high barrier or a small cross-section here doesn't show that the real capture is slow."}, "known_error": "A random sample, of 69 levels of 25 defects, was repeated in HSE06 in a cell about twice as large, at one k-point. In gaps over 2 eV the levels moved by 0.3% of the gap on average, the relaxation energies by 1.5% of their mean and the barriers by 5% of theirs. In narrower gaps those were 1.3%, 7% and 27%, the last mostly in a few cases. Cross-sections typically moved under twofold, but at worst by over 10⁵ (in Ge). By the later, fuller set of those repeats, about one in nine distances between the minima, and one in seven Huang–Rhys factors, moved by 10% or more. Searching 26 crossings in all coordinates changed their barriers by about 20% of their mean, and lowered 5 by over 0.1 eV. In a small cell, VASP's HSE06 repeated 172 sums of the two relaxation energies to 0.3% of their mean in the wider gaps, and to 0.5% in the narrower. In one more it ended in another electronic state, and was 55% higher. A barrier that rests on an extended curve is rough. Searching 61 defects again, with three times the random moves, found a lower state at 7 of their 183 stable charges (4%).", "definitions": "Q is the mass-weighted distance along the straight line from the higher charge's minimum (x = 0) to the lower's (x = 1). A charge's relaxation energy is its energy at the other's structure above its own minimum. Its phonon energy is from the cell's curvature along Q about that minimum, and its Huang–Rhys factor counts the phonons in its relaxation. A barrier on the curves is the least classical energy at which the two states meet, with the carrier at its band's edge. Tunnelling or a crossing off the line can make a real activation energy far lower, and a repulsive centre's field adds to it. Marcus's is (released − λ)²/4λ, for the mean relaxation energy λ, where the two are within twofold. A capture is inverted if it releases more than the final charge's relaxation energy. Light's energies are vertical ones, between the level and that band's edge. They're given where they lie in the gap and both charges keep the carrier on the defect, and don't show that it glows. A width is at half height, for a Gaussian. It takes one vibration along the line for all those in the cell, and so is narrower than they would give wherever soft and stiff ones both take part. A cross-section is for direct capture by many phonons alone, into one final structure, and is the coefficient over √(3kT/m), with the density-of-states mass. It leaves out capture through excited or hydrogen-like states, other vibrations, Auger capture and light, so a real one can be far larger. The carrier is taken to be in its band, though many oxides trap holes by themselves. A host's atom between the sites, with an empty site beside it, has sometimes just swung aside by about 1 Å, with its bonds whole. A small v is a vacancy.", "notes_with_values_in_HSE06_unless_they_name_another_method": ["In this host HSE06 traps a hole with no defect, about 0.11 eV from its band's edge. So a defect binds one only by as much as its level is deeper than that.", "Some of these results are doubtful; see the notes after them."], "band_gap_eV": {"HSE06": 5.72, "DD-r²SCAN": 6.58, "HISS": 6.58, "r²SCAN": 4.59}, "level_above_valence_band_eV": {"HSE06": 2.02, "DD-r²SCAN": 2.53, "HISS": 2.67, "r²SCAN": 1.25}, "distance_between_the_minima_u½Å": {"HSE06": 3.43, "DD-r²SCAN": 3.33, "HISS": 3.38, "r²SCAN": 3.28}, "longest_move_of_an_atom_Å": {"HSE06": 0.18, "DD-r²SCAN": 0.16, "HISS": 0.16, "r²SCAN": 0.17}, "part_of_each_relaxation_energy_from_ions_beyond_the_cell_eV": 0.28, "states": [{"charge": 3, "net_spin_μB": 1, "structure_in_HSE06": "One C lies between the sites, with 1 O at 1.40 Å and 3 Hf at 2.14 to 2.39 Å. A 3-fold site of O is empty, 1.44 Å from the C. A 4-fold site of O is empty, 1.39 Å from the C. The two empty sites are 2.53 Å apart.", "relaxation_energy_eV": {"HSE06": 1.03, "DD-r²SCAN": 1.05, "HISS": 1.09, "r²SCAN": 0.96}, "phonon_energy_meV": {"HSE06": 23, "DD-r²SCAN": 24, "HISS": 24, "r²SCAN": 23}, "Huang_Rhys_factor": {"HSE06": 36.0, "DD-r²SCAN": 35.0, "HISS": 37.0, "r²SCAN": 33.0}}, {"charge": 2, "net_spin_μB": 0, "structure_in_HSE06": "One C lies between the sites, with 1 O at 1.49 Å and 3 Hf at 2.10 to 2.35 Å. A 3-fold site of O is empty, 1.33 Å from the C. A 4-fold site of O is empty, 1.55 Å from the C. The two empty sites are 2.53 Å apart.", "relaxation_energy_eV": {"HSE06": 1.04, "DD-r²SCAN": 1.06, "HISS": 1.1, "r²SCAN": 0.97}, "phonon_energy_meV": {"HSE06": 24, "DD-r²SCAN": 24, "HISS": 25, "r²SCAN": 24}, "Huang_Rhys_factor": {"HSE06": 35.0, "DD-r²SCAN": 35.0, "HISS": 36.0, "r²SCAN": 33.0}}], "electron_capture": {"reaction": "C_O–v_O(+3) + e⁻ → C_O–v_O(+2)", "centre": "attractive", "energy_released_eV": {"HSE06": 3.7, "DD-r²SCAN": 4.06, "HISS": 3.91, "r²SCAN": 3.33}, "Marcus's_barrier_eV": {"HSE06": 1.72, "DD-r²SCAN": 2.14, "HISS": 1.81, "r²SCAN": 1.45}, "emitted_light_eV": {"HSE06": 2.66, "DD-r²SCAN": 3.0, "HISS": 2.81, "r²SCAN": 2.36}, "its_width_at_0_K_eV": {"HSE06": 0.47, "DD-r²SCAN": 0.48, "HISS": 0.49, "r²SCAN": 0.47}, "absorbed_light_that_frees_the_carrier_eV": {"HSE06": 4.73, "DD-r²SCAN": 5.11, "HISS": 4.99, "r²SCAN": 4.29}, "doubts_on_the_cross_section": "In HSE06 the capture releases over three times its relaxation energy, where one vibration gives far too little, and other routes usually take over. An attractive centre often captures much faster through its hydrogen-like states.", "direct_multiphonon_cross_section_at_300_K_cm²": {"HSE06": "under 1e-24", "DD-r²SCAN": "under 1e-24", "HISS": "under 1e-24", "r²SCAN": "under 1e-24"}, "in_HSE06": {"coupling_eV_per_u½Å": 0.0054, "coupling_taken_at": "C_O–v_O(+2)", "Sommerfeld_factor_at_300_K": 31.0}}, "hole_capture": {"reaction": "C_O–v_O(+2) + h⁺ → C_O–v_O(+3)", "centre": "repulsive", "energy_released_eV": {"HSE06": 2.02, "DD-r²SCAN": 2.53, "HISS": 2.67, "r²SCAN": 1.25}, "barrier_on_the_curves_eV": {"r²SCAN": 0.02}, "Marcus's_barrier_eV": {"HSE06": 0.23, "DD-r²SCAN": 0.51, "HISS": 0.57, "r²SCAN": 0.02}, "emitted_light_eV": {"HSE06": 0.99, "DD-r²SCAN": 1.47, "HISS": 1.58, "r²SCAN": 0.3}, "its_width_at_0_K_eV": {"HSE06": 0.47, "DD-r²SCAN": 0.48, "HISS": 0.49}, "absorbed_light_that_frees_the_carrier_eV": {"HSE06": 3.06, "DD-r²SCAN": 3.58, "HISS": 3.77, "r²SCAN": 2.23}, "doubts_on_the_cross_section": "A point charge overstates the repulsion of so heavy or weakly screened a carrier.", "direct_multiphonon_cross_section_at_300_K_cm²": {"HSE06": 6.5e-23, "DD-r²SCAN": "under 1e-24", "HISS": "under 1e-24", "r²SCAN": 1.6e-20}, "in_HSE06": {"coupling_eV_per_u½Å": 0.0099, "coupling_taken_at": "C_O–v_O(+3)", "Sommerfeld_factor_at_300_K": 6.9e-06, "coefficient_at_300_K_cm³_per_s": 4.3e-16, "cross_section_cm²": {"150 K": "under 1e-24", "450 K": 1.2e-21}, "its_activation_energy_near_300_K_eV": 0.19}}, "agreement_between_methods": {"the_level_lies": {"in the gap's lower half": "HSE06, DD-r²SCAN, HISS and r²SCAN"}, "the_lower_barrier_on_the_curves_is": {"the hole's": "HSE06, DD-r²SCAN, HISS and r²SCAN"}, "the_electron's_capture_is": {"inverted": "HSE06, DD-r²SCAN, HISS and r²SCAN"}, "the_hole's_capture_is": {"inverted": "HSE06, DD-r²SCAN, HISS and r²SCAN"}, "range_of_λ_among_the_hybrids_as_percent_of_its_mean": 5}, "atoms_in_HSE06": {"orbital_that_takes_the_carrier": "By Löwdin's projections at x = 0.5 and one k-point, which can make like atoms differ, it has 47% on C1 (mostly p), 11% on O1 (mostly p), 9% on Hf2 (mostly d) and 9% on Hf1 (mostly d), and 1% on the half of the atoms that is furthest from the defect.", "bonds_and_near_distances_that_change_most_Å_from_+3_to_+2": ["Hf1–Hf2 4.004 → 3.787", "Hf1–Hf5 4.083 → 3.885", "Hf2–Hf3 4.224 → 4.065", "O1–Hf6 2.391 → 2.259", "Hf2–C1 2.289 → 2.159", "O9–Hf2 2.085 → 2.182", "O1–C1 1.396 → 1.491", "Hf3–O10 2.106 → 2.154", "Hf1–C1 2.145 → 2.099"], "shortest_distances_between_a_vacancy's_neighbours_Å": ["Hf–Hf 3.45 → 3.36 (3.44 in the perfect crystal)", "Hf–Hf 3.56 → 3.49 (3.31 in the perfect crystal)", "Hf–Hf 3.79 → 3.67 (3.44 in the perfect crystal)", "Hf–Hf 3.78 → 3.74 (3.56 in the perfect crystal)", "Hf–Hf 4.00 → 3.79 (3.41 in the perfect crystal)", "Hf–Hf 4.08 → 3.88 (3.46 in the perfect crystal)"], "columns": "atom | place at x = 0, in Å from the defect's middle | move to x = 1, in Å | moments at x = 0 and 1, in μB | Bader charges likewise", "nearest_atoms": ["C1 | -0.12 0.40 0.04 | 0.10 0.05 0.15 | 0.47 0.00 | -0.60 -1.09", "O1 | -0.38 1.76 -0.14 | 0.03 0.11 0.04 | 0.16 0.00 | -1.26 -1.25", "Hf1 | 0.78 0.82 -1.86 | -0.10 -0.06 0.09 | 0.07 0.00 | 2.61 2.56", "Hf2 | -0.04 -1.51 1.29 | 0.03 0.08 -0.04 | 0.08 0.00 | 2.69 2.64", "Hf3 | 3.16 1.20 0.76 | -0.09 -0.02 -0.03 | 0.03 0.00 | 2.73 2.73", "Hf4 | -1.78 -1.98 -2.04 | 0.01 0.01 0.03 | 0.03 0.00 | 2.75 2.73", "O2 | -0.72 -2.70 -0.30 | 0.01 -0.03 0.01 | 0.01 0.00 | -1.43 -1.43", "Hf5 | -2.25 1.10 0.86 | 0.07 -0.01 -0.02 | 0.04 0.00 | 2.70 2.69", "O3 | 2.31 1.76 -1.06 | 0.00 -0.04 -0.09 | 0.01 0.00 | -1.37 -1.37", "O4 | -0.63 -0.37 -3.07 | -0.02 0.00 -0.01 | 0.02 0.00 | -1.43 -1.43", "O5 | 0.84 -0.71 2.97 | -0.04 -0.08 0.08 | 0.02 0.00 | -1.36 -1.37", "O6 | 1.77 -2.43 1.36 | 0.02 0.02 -0.01 | 0.00 0.00 | -1.37 -1.37", "O7 | 1.76 2.48 1.48 | 0.02 0.07 -0.02 | 0.00 0.00 | -1.35 -1.35", "O8 | -1.63 -0.40 2.23 | -0.02 -0.01 -0.01 | 0.01 0.00 | -1.41 -1.40", "Hf6 | 0.09 3.67 1.23 | -0.01 0.00 -0.01 | 0.02 0.00 | 2.78 2.77", "O9 | -1.04 -3.00 2.35 | 0.00 -0.01 0.00 | 0.01 0.00 | -1.39 -1.40", "O10 | 4.13 2.18 2.35 | -0.02 -0.01 -0.01 | 0.00 0.00 | -1.39 -1.40", "O11 | 2.52 2.50 -3.68 | 0.07 0.08 -0.08 | 0.00 0.00 | -1.38 -1.37"]}, "curves_in_HSE06": {"columns": "x | Q in u½Å | the cell's energy in eV above its own minimum, of C_O–v_O(+3) | of C_O–v_O(+2). Brackets mark a point that the curve leaves out, as one charge's electrons are changing their state there or before it, and a dash one that wasn't obtained.", "points": ["-1.86 | -6.38 | 2.602 | 5.779", "-1.37 | -4.69 | 1.401 | 4.042", "-0.90 | -3.07 | 0.601 | 2.638", "-0.43 | -1.49 | 0.140 | 1.531", "0.00 | 0.00 | 0.000 | 0.756", "0.25 | 0.86 | 0.047 | 0.429", "0.50 | 1.72 | 0.186 | 0.192", "0.75 | 2.57 | 0.419 | 0.048", "1.00 | 3.43 | 0.744 | 0.000", "1.43 | 4.89 | 1.509 | 0.144", "1.87 | 6.40 | 2.565 | 0.607", "2.31 | 7.92 | (3.727) | 1.407", "2.77 | 9.49 | – | 2.608"]}, "host_crystal": {"primitive_cell_Å": ["5.1136 0.0000 -0.0068", "0.0000 5.1816 0.0000", "-0.8647 0.0000 5.2237"], "supercell_matrix": [[-1, 2, -1], [1, 2, 1], [2, -1, -1]], "nearest_image_Å": 12.4, "means_over_directions_in_r²SCAN": {"optical_permittivity": 4.55, "static_permittivity": 17.6, "mean_longitudinal_optical_phonon_meV": 83}, "masses_of_one_band_and_valley_in_HSE06": {"electron": {"density_of_states": 1.6, "harmonic_mean": 1.3}, "hole": {"density_of_states": 3.1, "harmonic_mean": 2.7}}}, "notes_on_the_results": {"notes_with_values_in_HSE06_unless_they_name_another_method": ["This C_O–v_O(+3) lies 0.69 eV above the lowest that was found at that charge, which lies on site 2 of O's 2 kinds (3 Hf at a mean 2.08 Å in the crystal) and site 2 of O's 2 kinds (3 Hf at a mean 2.08 Å in the crystal). The level between the two charges' lowest states, which needs a change of site, is at 2.70 eV from the valence band's edge.", "In C_O–v_O(+3), C has left its site.", "C_O–v_O(+3) is never the lowest charge (a negative U), by at least 0.05 eV: +4 and 0 are equal at 2.49 eV from the valence band's edge, though their lowest states and its own aren't all on one kind of site.", "In C_O–v_O(+2), C has left its site.", "C_O–v_O(+2) is never the lowest charge (a negative U), by at least 0.26 eV: +4 and 0 are equal at 2.49 eV from the valence band's edge."]}, "run_times": ["HSE06 relaxation and search for lower electronic states in our DFT code, 4 runs (143 atoms): 32 to 40 s each on one H100.", "HSE06 in our DFT code: both charges' relaxations, the points of both curves, and the searches for lower electronic states (143 atoms): 238 s on one H100.", "HSE06 relaxation of the perfect supercell, and band edges in the primitive cell, in our DFT code (144 atoms): 19 s on one H200.", "HSE06 electron–phonon couplings with the band edges in our DFT code (143 atoms): 167 s on one H100.", "DD-r²SCAN in our DFT code: both charges' relaxations, the points of both curves, and the searches for lower electronic states (143 atoms): 289 s on one H100.", "DD-r²SCAN relaxation of the perfect supercell, and band edges in the primitive cell, in our DFT code (144 atoms): 17 s on one H200.", "HISS in our DFT code: both charges' relaxations, the points of both curves, and the searches for lower electronic states (143 atoms): 307 s on one H100.", "HISS relaxation of the perfect supercell, and band edges in the primitive cell, in our DFT code (144 atoms): 49 s on one H200.", "r²SCAN in our DFT code: both charges' relaxations, the points of both curves, and the searches for lower electronic states (143 atoms): 1,447 s on 32 vCPUs (AMD EPYC 9755).", "r²SCAN relaxation of the perfect supercell, and band edges in the primitive cell, in our DFT code (144 atoms): 20 s on 32 vCPUs (AMD EPYC)."]}